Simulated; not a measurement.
{"material": "amorphous SiO₂/largely crystalline HfO₂ with an oxide layer of 75% Li and 25% W", "family": "dipole layers between amorphous silica and largely crystalline hafnia", "design": {"dopant": "Li", "codopant": "W", "share": 25}, "added_cations_1e14_per_cm2": {"Li": 5.44, "W": 1.81}, "method": "Learned potentials made this structure. NEP89 quenched the two films, and PET-MAD relaxed them, and then, with every mass set to 25 u, melted the middle of the stack at 5000 K, held it at 3200 K for 4.5 ps, cooled it to 1400 K in 9 ps and then to 100 K, and relaxed it. r²SCAN at 500 eV (PAW, Γ point, dipole correction) then relaxed it for up to 12 steps, towards 0.12 eV/Å. Atoms tagged 0 stayed where the potentials put them, and those tagged 2 moved as one body. The undoped stacks' and crystalline oxides' values were calculated beforehand in the DFT code, with the same PAW files. A threshold shift is the vacuum step of a blank, which is the same stack with a layer of HfO₂, less this stack's.", "check_against_measurements": "This method missed its check: for six elements, differences between mean shifts were 0.32 V off, where 0.25 was allowed and predicting no change gives 0.44. That supports a large change's direction, and not its size. The other quantities are unchecked. No measured shift was compared for Li. No measured shift was compared for W.", "limits": "There is no silicon channel, gate metal or fixed charge, and the layer was put at the interface by hand. The potentials have no explicit long-range electrostatics. PET-MAD's energies favour large dipoles more than r²SCAN's do, so it probably exaggerates differences between layers. The slab's free faces can set its gap. The melt's height is fixed by an assumed volume for each oxide, which the added thickness mostly repeats.", "note": "This is one small glass. Its step scatters from glass to glass by 0.6 to 1.2 V, depending on the layer, so only the mean of many is a prediction. A state's shares are as the DFT code divides it among the atoms, and another division would give other shares.", "zero_of_the_shifts": "The blank only adds HfO₂ to HfO₂, which should shift nothing, yet its vacuum step lies 0.26 ± 0.05 V from that of the stack with no layer, for an unknown cause. So the zero of these shifts is unsure by about that much, and those from the blank were mostly more negative than the measured ones.", "threshold_shift_of_all_cells_V": {"mean": -0.741, "standard_error": 0.079, "cells": 127, "mean_from_the_stack_with_no_layer": -0.474}, "r2SCAN": {"vacuum_step_hafnia_less_silica_eV": -0.531, "slab_gap_eV": 3.426, "highest_filled_state_shares": {"Si": 0.0, "O": 0.96, "Hf": 0.04, "Li": 0.0, "W": 0.0}, "lowest_empty_state_shares": {"Si": 0.0, "O": 0.39, "Hf": 0.1, "Li": 0.0, "W": 0.51}, "threshold_shift_V": -1.49, "largest_force_left_eV_per_angstrom": 0.071, "dopants": {"Li": {"effective_coordination_number": 3.38, "oxygen_bond_angstrom": 1.945, "share_of_its_oxygens_on_Si": 0.69, "share_of_its_oxygens_on_Hf": 0.38}, "W": {"effective_coordination_number": 3.97, "oxygen_bond_angstrom": 1.783, "share_of_its_oxygens_on_Si": 0.0, "share_of_its_oxygens_on_Hf": 0.62}}, "Si_O_Si_bridges": 41, "oxygens_on_one_Si": 14, "O_O_bonds": 0}, "structure_from_the_learned_potentials": {"cell_angstrom": [10.5, 10.5, 28.0], "elements": "Si O O Si O O Si O O O O O O O O O O O Si Si O Si O O O O Si Si O O Si O O Si Si O Si O Si Si O O O O Si Si O O O O O O O Si Si O O O Si Si Si O O Si O O O Si O O O Si O Hf Hf O Hf O O O Hf O O Hf O O O O O O Hf Hf Hf O O O O Hf O Hf Hf O O Hf Hf O O Hf O Hf Hf O Hf O Hf O Hf O O O O O Hf O O Hf O O O Hf O O O O O O O O O O O Hf O Hf Li O O O O Li Li W O O Li O Li O Li O W", "tags": "11011001011100100110111101100100010001010000011110010010001101101000101011122212211221222112121122221112122112222112111122112212112121122122111211111111111111111", "positions_angstrom": [[5.291, 9.492, 10.852], [3.065, 6.519, 9.866], [6.627, 9.704, 5.348], [9.167, 2.388, 11.792], [1.582, 6.862, 12.08], [6.718, 4.893, 7.541], [4.509, 2.993, 8.254], [5.844, 2.985, 9.196], [7.6, 8.615, 7.639], [10.186, 1.089, 12.1], [5.649, 5.43, 11.246], [6.58, 9.634, 9.863], [5.556, 5.339, 5.204], [1.045, 4.351, 5.865], [4.029, 9.804, 9.836], [8.348, 3.036, 8.205], [1.243, 9.675, 5.478], [7.736, 4.622, 10.057], [1.542, 6.32, 10.554], [0.204, 8.68, 6.255], [5.22, 8.216, 11.756], [6.841, 0.571, 12.635], [5.108, 1.933, 16.872], [0.508, 7.302, 9.811], [4.457, 6.346, 7.324], [7.624, 9.692, 12.875], [4.094, 9.056, 16.286], [7.862, 9.688, 6.424], [9.864, 2.401, 6.168], [1.183, 4.743, 10.34], [4.021, 10.445, 8.364], [7.293, 3.114, 5.756], [2.915, 6.08, 5.231], [0.77, 3.235, 9.842], [3.371, 5.82, 8.386], [4.822, 3.277, 6.675], [7.117, 3.914, 8.785], [9.048, 9.007, 9.874], [1.555, 5.878, 6.12], [7.11, 5.914, 10.851], [3.652, 4.265, 8.804], [3.831, 10.454, 5.244], [1.917, 5.953, 7.702], [3.85, 1.557, 8.454], [6.113, 4.17, 6.203], [1.124, 0.713, 11.373], [7.169, 7.085, 9.701], [2.138, 0.265, 12.562], [7.707, 1.644, 11.741], [1.891, 1.73, 6.097], [5.171, 9.845, 7.382], [1.652, 2.019, 10.535], [8.015, 0.734, 6.913], [0.844, 2.901, 6.601], [0.846, 7.501, 13.447], [9.223, 9.119, 5.746], [2.683, 10.059, 7.528], [0.941, 3.118, 8.215], [0.113, 8.819, 9.453], [7.592, 8.551, 9.254], [2.395, 0.167, 6.042], [3.141, 8.687, 17.532], [0.595, 9.796, 16.654], [8.362, 2.306, 6.734], [0.864, 9.963, 10.331], [4.749, 7.971, 5.325], [0.517, 7.113, 5.863], [4.431, 6.442, 5.71], [8.079, 6.338, 12.06], [0.293, 8.938, 7.862], [9.779, 2.902, 10.37], [5.069, 9.499, 5.783], [8.51, 4.224, 15.514], [6.07, 2.35, 18.634], [9.412, 0.329, 17.174], [3.84, 9.218, 20.976], [4.958, 7.47, 21.265], [6.323, 0.467, 22.738], [9.119, 8.019, 16.003], [3.839, 5.724, 20.977], [4.955, 0.469, 21.263], [7.306, 4.097, 18.416], [8.358, 0.117, 15.508], [7.621, 9.212, 22.366], [3.84, 2.221, 20.975], [9.618, 5.756, 17.42], [9.091, 5.716, 20.977], [6.367, 2.213, 20.779], [8.765, 0.463, 22.788], [3.871, 5.594, 13.449], [1.538, 9.511, 18.448], [2.372, 9.217, 22.37], [8.693, 5.29, 13.81], [3.516, 3.971, 22.789], [10.497, 0.439, 19.08], [4.911, 3.927, 19.17], [8.765, 3.961, 22.787], [4.955, 3.972, 21.263], [8.77, 7.465, 22.794], [7.618, 2.212, 22.364], [5.165, 6.111, 14.979], [3.719, 3.248, 14.959], [7.426, 7.077, 18.252], [2.37, 2.219, 22.365], [3.02, 1.88, 16.402], [1.074, 3.97, 22.739], [9.092, 9.212, 20.976], [8.973, 3.782, 17.35], [6.249, 1.253, 14.002], [10.209, 7.464, 21.268], [10.205, 3.964, 21.264], [1.121, 9.208, 20.786], [7.62, 5.714, 22.366], [5.222, 5.442, 16.783], [6.329, 9.101, 18.708], [3.522, 7.472, 22.796], [1.035, 2.362, 18.691], [1.569, 1.421, 15.145], [5.507, 0.422, 19.159], [1.991, 8.055, 14.448], [6.368, 9.211, 20.782], [6.328, 7.465, 22.739], [6.526, 0.793, 15.875], [2.289, 3.288, 17.53], [6.324, 3.968, 22.737], [2.37, 5.72, 22.369], [5.622, 9.624, 16.774], [1.117, 2.213, 20.781], [7.649, 1.713, 17.427], [1.552, 10.076, 14.456], [6.368, 5.715, 20.781], [10.487, 7.962, 18.774], [1.118, 5.713, 20.783], [6.95, 6.311, 14.348], [4.574, 7.886, 15.317], [3.516, 0.471, 22.788], [9.09, 2.212, 20.973], [10.197, 3.786, 19.128], [1.078, 7.464, 22.744], [1.074, 0.469, 22.738], [10.215, 2.176, 17.103], [5.899, 5.621, 18.596], [5.145, 7.495, 19.14], [10.206, 0.464, 21.264], [9.268, 9.675, 11.948], [5.436, 0.351, 11.78], [0.03, 8.962, 13.296], [2.44, 0.781, 18.152], [3.471, 10.296, 15.432], [4.329, 6.642, 11.571], [8.8, 9.15, 14.374], [9.132, 7.44, 17.632], [1.472, 3.891, 13.206], [9.035, 3.606, 12.804], [3.857, 1.07, 12.415], [10.321, 6.374, 13.971], [5.372, 3.635, 11.091], [3.95, 2.935, 12.11], [6.845, 7.852, 12.778], [8.223, 9.442, 18.158], [3.175, 3.902, 13.388]]}, "structure_after_r2SCAN": {"cell_angstrom": [10.5, 10.5, 28.0], "elements": "Si O O Si O O Si O O O O O O O O O O O Si Si O Si O O O O Si Si O O Si O O Si Si O Si O Si Si O O O O Si Si O O O O O O O Si Si O O O Si Si Si O O Si O O O Si O O O Si O Hf Hf O Hf O O O Hf O O Hf O O O O O O Hf Hf Hf O O O O Hf O Hf Hf O O Hf Hf O O Hf O Hf Hf O Hf O Hf O Hf O O O O O Hf O O Hf O O O Hf O O O O O O O O O O O Hf O Hf Li O O O O Li Li W O O Li O Li O Li O W", "tags": "11011001011100100110111101100100010001010000011110010010001101101000101011122212211221222112121122221112122112222112111122112212112121122122111211111111111111111", "positions_angstrom": [[5.325, 9.532, 10.845], [3.104, 6.541, 9.854], [6.627, 9.704, 5.348], [9.201, 2.439, 11.755], [1.653, 6.915, 12.066], [6.718, 4.893, 7.541], [4.509, 2.993, 8.254], [5.847, 2.988, 9.194], [7.6, 8.615, 7.639], [10.209, 1.135, 12.066], [5.711, 5.459, 11.285], [6.607, 9.672, 9.847], [5.556, 5.339, 5.204], [1.045, 4.351, 5.865], [4.048, 9.814, 9.84], [8.348, 3.036, 8.205], [1.243, 9.675, 5.478], [7.741, 4.634, 10.045], [1.586, 6.354, 10.555], [0.204, 8.68, 6.255], [5.279, 8.255, 11.745], [6.891, 0.656, 12.572], [5.284, 2.08, 16.772], [0.542, 7.323, 9.81], [4.457, 6.346, 7.324], [7.679, 9.781, 12.823], [4.275, 9.182, 16.17], [7.862, 9.688, 6.424], [9.864, 2.401, 6.168], [1.228, 4.778, 10.333], [4.021, 10.445, 8.364], [7.293, 3.114, 5.756], [2.915, 6.08, 5.231], [0.807, 3.273, 9.834], [3.371, 5.82, 8.386], [4.822, 3.277, 6.675], [7.117, 3.914, 8.785], [9.059, 8.996, 9.871], [1.555, 5.878, 6.12], [7.156, 5.946, 10.842], [3.652, 4.265, 8.804], [3.831, 10.454, 5.244], [1.917, 5.953, 7.702], [3.85, 1.557, 8.454], [6.113, 4.17, 6.203], [1.147, 0.746, 11.346], [7.154, 7.101, 9.678], [2.189, 0.321, 12.503], [7.732, 1.72, 11.642], [1.891, 1.73, 6.097], [5.171, 9.845, 7.382], [1.678, 2.047, 10.508], [8.015, 0.734, 6.913], [0.844, 2.901, 6.601], [0.93, 7.571, 13.436], [9.223, 9.119, 5.746], [2.683, 10.059, 7.528], [0.941, 3.118, 8.215], [0.124, 8.829, 9.451], [7.599, 8.565, 9.251], [2.395, 0.167, 6.042], [3.316, 8.828, 17.42], [0.744, 9.917, 16.55], [8.362, 2.306, 6.734], [0.861, 9.993, 10.311], [4.749, 7.971, 5.325], [0.517, 7.113, 5.863], [4.431, 6.442, 5.71], [8.181, 6.393, 11.992], [0.293, 8.938, 7.862], [9.811, 2.966, 10.345], [5.069, 9.499, 5.783], [8.604, 4.333, 15.456], [6.241, 2.521, 18.527], [9.58, 0.498, 17.089], [4.044, 9.387, 20.864], [5.161, 7.638, 21.153], [6.526, 0.636, 22.625], [9.228, 8.159, 15.886], [4.042, 5.892, 20.864], [5.159, 0.637, 21.15], [7.475, 4.267, 18.323], [8.535, 0.287, 15.41], [7.824, 9.381, 22.254], [4.044, 2.39, 20.862], [9.79, 5.909, 17.294], [9.294, 5.884, 20.865], [6.57, 2.382, 20.667], [8.968, 0.631, 22.676], [3.893, 5.699, 13.368], [1.714, 9.643, 18.349], [2.576, 9.386, 22.258], [8.778, 5.36, 13.754], [3.72, 4.139, 22.677], [10.679, 0.598, 18.969], [5.086, 4.089, 19.064], [8.968, 4.13, 22.674], [5.158, 4.14, 21.15], [8.973, 7.633, 22.682], [7.821, 2.381, 22.251], [5.235, 6.2, 14.878], [3.888, 3.335, 14.83], [7.603, 7.231, 18.152], [2.573, 2.388, 22.253], [3.196, 1.989, 16.29], [1.277, 4.138, 22.626], [9.295, 9.381, 20.864], [9.14, 3.934, 17.277], [6.36, 1.396, 13.927], [10.412, 7.633, 21.156], [10.408, 4.133, 21.151], [1.324, 9.376, 20.673], [7.824, 5.882, 22.254], [5.37, 5.594, 16.691], [6.506, 9.264, 18.605], [3.725, 7.64, 22.684], [1.222, 2.522, 18.571], [1.716, 1.514, 15.065], [5.688, 0.582, 19.048], [2.085, 8.117, 14.429], [6.572, 9.379, 20.669], [6.532, 7.633, 22.627], [6.706, 0.95, 15.789], [2.479, 3.418, 17.386], [6.527, 4.136, 22.625], [2.573, 5.888, 22.256], [5.793, 9.771, 16.656], [1.32, 2.381, 20.669], [7.829, 1.871, 17.348], [1.66, 10.15, 14.443], [6.571, 5.883, 20.668], [10.661, 8.113, 18.659], [1.321, 5.882, 20.671], [7.021, 6.369, 14.257], [4.747, 8.01, 15.199], [3.719, 0.639, 22.675], [9.293, 2.38, 20.861], [10.399, 3.955, 19.02], [1.282, 7.632, 22.632], [1.278, 0.638, 22.626], [10.392, 2.336, 17.002], [6.059, 5.785, 18.492], [5.327, 7.668, 19.03], [10.409, 0.632, 21.151], [9.335, 9.709, 11.913], [5.47, 0.401, 11.757], [0.117, 9.027, 13.261], [2.598, 0.914, 18.028], [3.618, 10.398, 15.314], [4.373, 6.688, 11.565], [8.893, 9.283, 14.319], [9.295, 7.589, 17.519], [1.551, 3.92, 13.151], [9.07, 3.643, 12.78], [3.866, 1.171, 12.28], [10.408, 6.433, 13.944], [5.548, 3.64, 11.126], [4.012, 3.031, 11.991], [6.913, 7.927, 12.765], [8.398, 9.602, 18.06], [3.256, 3.988, 13.289]]}, "run_times": ["melt and quench of 2 cells with the learned potential PET-MAD, 64 runs (161 atoms): 2,930 to 5,419 s each on 4 vCPUs (AMD EPYC, Intel Xeon).", "r²SCAN relaxation, 127 runs (161 atoms): 95 to 744 s each on 16 vCPUs (AMD EPYC, Intel Xeon).", "HSE06 single point, 4 runs (161 atoms): 447 to 603 s each on 16 vCPUs (AMD EPYC, Intel Xeon)."]}